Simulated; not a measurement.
{"formula": "CaPdSn", "space_group": "Pnma", "property": "surface energy and work function", "of": {"face": "(0 0 1)", "termination": "Ca, with Pd at 0.67 Å beneath it as cut"}, "method": {"name": "r²SCAN on a slab", "program": "dft", "known_error": "In our r²SCAN tests, work functions were 0.2 eV too low on average and up to 0.7 (37 faces of 16 crystals), and five elements' mean surface energies within 21% of measurement; compounds' are untested."}, "notes": ["The surface stress is rough: in our test on one face of a metal, it went from 0.8 to 1.9 N/m with the mesh and the thickness.", "The cut breaks 17.6 Ca–Sn (3.27 to 3.30 Å), 11.7 Ca–Pd (3.17 Å), 5.9 Ca–Ca (3.81 Å) and 5.9 Pd–Sn (2.72 Å) bonds per nm², for the two new faces together.", "The slab is bare and stoichiometric. A learned potential (PET-OMat) chose its cut and starting positions, from which r²SCAN relaxed it. A reconstruction may have been missed, and no other thickness was tried.", "The values leave out spin–orbit coupling."], "caution": "The crystal's structure or ground state is in some doubt; see the notes after the results.", "structure": {"cell": {"a": 7.36, "b": 4.637, "c": 7.967}, "sites": [["Ca", "4c", 0.0192, 0.25, 0.1884], ["Pd", "4c", 0.2933, 0.25, 0.8961], ["Sn", "4c", 0.1699, 0.25, 0.575]], "relaxed_in": "r²SCAN", "starting_structure": "a calculated one from the Materials Project", "slab": {"atoms": 24, "thickness_A": 15.9, "surface_cell": {"a": 4.64, "b": 7.36, "gamma": 90.0}}}, "values": {"surface_energy_J_per_m2": 1.06, "work_function_eV": 3.03, "tensile_surface_stress_averaged_over_directions_N_per_m": 1.0, "outer_atoms_move_out_from_slab_middle_A": {"Ca": -0.15}}, "ground_state": {"method": "r²SCAN", "program": "dft", "energy_above_hull_meV_per_atom": 0, "magnetic_order": "none"}, "notes_on_the_results": {"notes": ["The remaining notes are on the crystal's structure and ground state.", "Learned potentials relaxed some other structures of this formula and put them higher, and DFT didn't calculate them, so one may still be lower."]}, "run_times": {"this_property": ["The learned potential PET-OMat, first guess at the structure, which DFT may not use (12 atoms): 8 s on 4 vCPUs (Intel Xeon).", "The learned potential PET-OMat, screening and relaxations of candidate slabs, 3 runs (at most 112 atoms): from 46 s (1 face) to 3.0 min (14 faces) on 16 vCPUs, summing to 4.7 min.", "r²SCAN relaxation in a fixed cell (24 atoms, 32 k-points, cell with vacuum, 5 steps): 1.7 min on 4 vCPUs (Intel Xeon 6975P-C).", "r²SCAN relaxation in a fixed cell, 2 runs (24 atoms, 40 k-points, cell with vacuum): 31 s (4 steps) and 39 s (5 steps) on 16 vCPUs (AMD EPYC).", "r²SCAN single point, 2 runs: 88 s (12 atoms, 720 k-points) and 3.0 min (24 atoms, 60 k-points, cell with vacuum) on 4 vCPUs (Intel Xeon).", "r²SCAN single point, 4 runs: from 18 s (12 atoms, 756 k-points) to 91 s (24 atoms, 96 k-points, cell with vacuum) on 16 vCPUs (AMD EPYC), summing to 2.7 min.", "Together these used 2.7 vCPU-hours.", "These runs were for 3 cuts of its faces together."]}}